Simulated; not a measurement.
{"formula": "Cr", "space_group": "Im-3m", "property": "dilute substitutional solute", "of": {"solute": "Y"}, "method": {"name": "r²SCAN supercell, relaxed in a fixed cell and corrected for its strain", "program": "dft", "known_error": "In pure non-magnetic metals, plain r²SCAN missed 22 measured heats of solution by 0.13 eV on average and up to 0.5, 32 changes of volume by 0.6 Å³ and up to 3.8, with transition metals' the worst, and 18 bindings with a vacancy by 0.07 eV and up to 0.2, and all three heats at saturation were 0.3 to 0.7 eV too high; no magnet was checked in this functional."}, "notes": ["One atom of Y took the place of one of Cr in an antiferromagnetic supercell of 64 atoms that repeats every 10.3 Å, and the atoms were relaxed in the fixed cell.", "No site between the atoms was calculated. Each relaxation kept its starting symmetry, so a lower form with less would have been missed. Zero-point motion and the entropy of vibrations are left out.", "The remaining notes are on the crystal's structure and ground state.", "r²SCAN can give a metal moments that are too large, or that the real one lacks, and can choose the wrong order.", "r²SCAN's large moments on Cr made several metals' volumes over 5% too large in our tests."], "caution": "The crystal's structure or ground state is in some doubt; see the notes after the results.", "structure": {"cell": {"a": 2.961}, "sites": [["Cr", "2a", 0, 0, 0]], "relaxed_in": "r²SCAN", "starting_structure": "a measured one from the Crystallography Open Database"}, "values": {"replaces": "Cr", "heat_of_solution_from_its_element_eV": 3.06, "heat_of_solution_at_saturation_eV": 3.06, "change_of_volume_Å3_per_solute_atom": 23.4, "solute_moment_μB": 0.1}, "ground_state": {"method": "r²SCAN", "program": "dft", "energy_above_hull_meV_per_atom": 0, "magnetic_order": "antiferromagnetic"}, "notes_on_the_results": {"notes": ["Its heat of solution is 3.06 eV, counted from hcp Y (space group P6_3/mmc, ferromagnetic in r²SCAN, unlike the real metal; the moments lower it by about 40 meV per atom). None of the compounds of Y that were calculated would form first, so the heat at saturation is the same. The higher that is, the less dissolves.", "Relaxing moves the nearest atoms: 14 Cr by 0.09 Å outwards on average. By the cell's stress and the host's bulk modulus, each atom of Y would swell the crystal by 23.4 Å³, or 180% of a mean atom's volume. For the fixed cell's strain, 0.14 eV has been taken off its energy there. For so large a misfit, larger cells changed the heats by up to 0.2 eV in our tests. The Y has a moment of 0.10 μB. A real solute's may fluctuate or be screened, which this calculation can't show, and its size and heat depend on it.", "The remaining notes are on the crystal's structure and ground state.", "Its volume ends 8% larger than in the measured structure from which it began, which is beyond the usual error.", "Learned potentials relaxed some other structures of this formula and put them higher, and DFT didn't calculate them, so one may still be lower."]}, "run_times": {"this_property": ["Choice of a supercell: 4 s on 16 vCPUs (AMD EPYC).", "r²SCAN single point, 3 runs (2 atoms, 6,912 k-points, spin-polarised): 6 to 7 s each on 4 vCPUs (AMD EPYC), summing to 19 s.", "r²SCAN single point (64 atoms, 6×6×6 k-mesh, spin-polarised): 81 s on 16 vCPUs (AMD EPYC).", "r²SCAN relaxation in a fixed cell, 2 runs (64 atoms, 3×3×3 k-mesh, spin-polarised): 38 s (4 steps) and 49 s (5 steps) on 16 vCPUs (AMD EPYC).", "Together these used 47 vCPU-minutes.", "Its runs, timed or not, include those on the perfect crystal, but not any shared ones behind its elements' energies and its competing phases."]}}